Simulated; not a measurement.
{"property": "capture of carriers at a defect's level", "host": "zinc-blende GaAs", "formula": "GaAs", "space_group": "F-43m", "defect": "O on a site of As next to S on a site of As", "symbol": "O_As–S_As", "level": "(+1/0)", "method": "Every value is calculated by DFT, and not measured, in our plane-wave PAW DFT code. Each is under its method's name: the screened hybrid HSE06; DD-r²SCAN, which is r²SCAN with a share of 1/ε∞ = 0.086 of unscreened exact exchange; the middle-range hybrid HISS; or plain r²SCAN, whose gap is too narrow. The cell has 216 sites, on r²SCAN's lattice, with one mean-value k-point and smooth cutoffs centred on 510 eV (HSE06 and HISS) and 540 eV (DD-r²SCAN and r²SCAN). The defect's runs and the band edges take large frozen cores for As. Each charge's start came from a search of many sites, shapes and spins in r²SCAN and HSE06, on an earlier build. HSE06 relaxed those starts. To find two states that a downhill path joins, one charge's structure is then given the other charge and relaxed. Each method relaxed both states at those spins, and followed each along the line through the minima, with closed shells kept unpolarised. Lower electronic states were searched for at both minima's structures, and not at the other points. The points take a looser SCF tolerance than the default, which moved a test's energy by under 0.2 meV. Where the carrier leaves its orbital on the defect, the difference of the two curves is extended as a straight line. Levels have Kumagai and Oba's correction (Phys. Rev. B 89, 195205), and count from that method's own band edges. The ions beyond the cell are added, as a second vibration that a point charge displaces, to the relaxation energies, Huang–Rhys factors, light, barriers and cross-sections. Cross-sections follow Alkauskas, Yan and Van de Walle (Phys. Rev. B 90, 075202), on each method's anharmonic curves. All take HSE06's electron–phonon coupling with the bands within 26 meV of the edge, uncorrected for the cell's charge, and a point charge's Sommerfeld factor at HSE06's harmonic mean mass. That analysis is by our own code. There is no spin–orbit coupling, dispersion term, vibrational entropy or narrowing of the gap by vibrations.", "lab_check": {"result": "This kind missed most of the marks that were set before it was compared with measurements. Only its levels passed. The figures are HSE06's, mostly for Si, Ge and GaN, and no gate oxide or silicon nitride was checked.", "levels": "Passed in HSE06 and DD-r²SCAN, and missed in the other two. 55 of 57 were found, and missed by 0.13 eV on average (10% of the gap), and by up to 0.67. DD-r²SCAN's missed by 0.13, HISS's by 0.18 and r²SCAN's by 0.28. Differences within a host missed by 0.14 eV, which is 90% of their mean size, though those over 0.2 eV had the right sign in 93% of pairs. The only three in oxides (Ga₂O₃ and ZnO) were all about 0.4 eV too shallow (34 to 71% of their depth). HSE06's gaps of GaN and AlN are 8% too narrow, and the other hybrids' 5 to 16% too wide. Oxides' gaps may be further off.", "relaxation_energies": "Missed. 20 were too large by 0.17 eV on average (53% of the measured mean), as an offset and not a factor, and the other hybrids' were larger still. In GaN about 0.07 eV of that comes from how the measured ones are defined. Changes within a host were good to 28%, and those over 0.1 eV had the right sign in 96% of pairs. Ten phonon energies were 37% too low, largely as they leave out the ions beyond the cell.", "light": "Missed. All 16 energies were too low, by 0.45 eV on average (17%; DD-r²SCAN's missed by 12% and HISS's by 11%) and by up to 1.3 in ZnO, though changes over 0.2 eV within a host all had the right sign. Ten widths in GaN were within 11% on average, but their order was unreliable.", "cross_sections": "Missed badly. 30 of 44 got a value. The 16 that release under three times their relaxation energy were off by a median factor of 10, and by up to 10⁵. The other 14 were off by a median factor of about 6,000, and by up to 10¹⁰ or more, nearly all too low, as were all 7 at attractive centres.", "barriers": "Missed. The cross-sections' own had a value for only 11, which missed by 0.02 eV on average, or as much as their size. Of the 16 classical barriers on the curves, 8 were under 0.1 eV, and the rest were 0.12 to 2.3 eV. So a high barrier or a small cross-section here doesn't show that the real capture is slow."}, "known_error": "A random sample, of 69 levels of 25 defects, was repeated in HSE06 in a cell about twice as large, at one k-point. In gaps over 2 eV the levels moved by 0.3% of the gap on average, the relaxation energies by 1.5% of their mean and the barriers by 5% of theirs. In narrower gaps those were 1.3%, 7% and 27%, the last mostly in a few cases. Cross-sections typically moved under twofold, but at worst by over 10⁵ (in Ge). By the later, fuller set of those repeats, about one in nine distances between the minima, and one in seven Huang–Rhys factors, moved by 10% or more. Searching 26 crossings in all coordinates changed their barriers by about 20% of their mean, and lowered 5 by over 0.1 eV. In a small cell, VASP's HSE06 repeated 172 sums of the two relaxation energies to 0.3% of their mean in the wider gaps, and to 0.5% in the narrower. In one more it ended in another electronic state, and was 55% higher. A barrier that rests on an extended curve is rough. Searching 61 defects again, with three times the random moves, found a lower state at 7 of their 183 stable charges (4%).", "definitions": "Q is the mass-weighted distance along the straight line from the higher charge's minimum (x = 0) to the lower's (x = 1). A charge's relaxation energy is its energy at the other's structure above its own minimum. Its phonon energy is from the cell's curvature along Q about that minimum, and its Huang–Rhys factor counts the phonons in its relaxation. A barrier on the curves is the least classical energy at which the two states meet, with the carrier at its band's edge. Tunnelling or a crossing off the line can make a real activation energy far lower, and a repulsive centre's field adds to it. Marcus's is (released − λ)²/4λ, for the mean relaxation energy λ, where the two are within twofold. A capture is inverted if it releases more than the final charge's relaxation energy. Light's energies are vertical ones, between the level and that band's edge. They're given where they lie in the gap and both charges keep the carrier on the defect, and don't show that it glows. A width is at half height, for a Gaussian. It takes one vibration along the line for all those in the cell, and so is narrower than they would give wherever soft and stiff ones both take part. A cross-section is for direct capture by many phonons alone, into one final structure, and is the coefficient over √(3kT/m), with the density-of-states mass. It leaves out capture through excited or hydrogen-like states, other vibrations, Auger capture and light, so a real one can be far larger. The carrier is taken to be in its band, though many oxides trap holes by themselves. A host's atom between the sites, with an empty site beside it, has sometimes just swung aside by about 1 Å, with its bonds whole. A small v is a vacancy.", "notes_with_values_in_HSE06_unless_they_name_another_method": ["Some of these results are doubtful; see the notes after them."], "band_gap_eV": {"HSE06": 1.35, "DD-r²SCAN": 1.35, "HISS": 1.72, "r²SCAN": 0.96}, "level_above_valence_band_eV": {"HSE06": 0.02, "DD-r²SCAN": 0.01, "HISS": 0.15, "r²SCAN": -0.17}, "distance_between_the_minima_u½Å": {"HSE06": 3.83, "DD-r²SCAN": 3.69, "HISS": 3.96, "r²SCAN": 3.48}, "longest_move_of_an_atom_Å": {"HSE06": 0.31, "DD-r²SCAN": 0.3, "HISS": 0.33, "r²SCAN": 0.28}, "part_of_each_relaxation_energy_from_ions_beyond_the_cell_eV": 0.01, "states": [{"charge": 1, "net_spin_μB": 1, "structure_in_HSE06": "One Ga lies between the sites, with 1 O at 1.95 Å, 2 As at 2.53 Å and 1 Ga at 2.98 Å. One O lies 0.58 Å from a 4-fold site of As, with 3 Ga at 1.95 to 1.99 Å. One S lies on a 4-fold site of As, with 3 Ga at 2.38 to 2.39 Å. A 4-fold site of Ga is empty, 1.06 Å from the Ga, 2.50 Å from the O and 2.53 Å from the S.", "relaxation_is_a_rough_one_from_an_extended_curve_in": "HSE06, DD-r²SCAN, HISS and r²SCAN", "relaxation_energy_eV": {"HSE06": 0.4, "DD-r²SCAN": 0.36, "HISS": 0.45, "r²SCAN": 0.31}, "phonon_energy_meV": {"HSE06": 13, "DD-r²SCAN": 13, "HISS": 14, "r²SCAN": 12}, "Huang_Rhys_factor": {"HSE06": 29.0, "DD-r²SCAN": 26.0, "HISS": 31.0, "r²SCAN": 25.0}}, {"charge": 0, "net_spin_μB": 0, "structure_in_HSE06": "One Ga lies between the sites, with 1 O at 1.99 Å, 1 Ga at 2.52 Å and 2 As at 2.61 Å. One O lies 0.77 Å from a 4-fold site of As, with 3 Ga at 1.94 to 1.99 Å. One S lies on a 4-fold site of As, with 3 Ga at 2.37 Å. A 4-fold site of Ga is empty, 1.37 Å from the Ga, 2.57 Å from the O and 2.56 Å from the S.", "relaxation_energy_eV": {"HSE06": 0.6, "DD-r²SCAN": 0.58, "HISS": 0.71, "r²SCAN": 0.5}, "phonon_energy_meV": {"HSE06": 23, "DD-r²SCAN": 23, "HISS": 24, "r²SCAN": 22}, "Huang_Rhys_factor": {"HSE06": 26.0, "DD-r²SCAN": 25.0, "HISS": 29.0, "r²SCAN": 22.0}}], "electron_capture": {"reaction": "O_As–S_As(+1) + e⁻ → O_As–S_As(0)", "centre": "attractive", "energy_released_eV": {"HSE06": 1.33, "DD-r²SCAN": 1.34, "HISS": 1.57, "r²SCAN": 1.13}, "barrier_rests_on_an_extended_curve_in": "HSE06, DD-r²SCAN, HISS and r²SCAN", "barrier_on_the_curves_eV": {"HSE06": "0.1 to 0.3, by where the extension begins", "DD-r²SCAN": "0.2 to 0.3, by where the extension begins", "HISS": "0.2 to 0.3, by where the extension begins", "r²SCAN": 0.14}, "Marcus's_barrier_eV": {"HSE06": 0.35, "DD-r²SCAN": 0.41, "HISS": 0.43, "r²SCAN": 0.33}, "emitted_light_eV": {"HSE06": 0.73, "DD-r²SCAN": 0.76, "HISS": 0.86, "r²SCAN": 0.63}, "its_width_at_0_K_eV": {"HSE06": 0.23, "DD-r²SCAN": 0.23, "HISS": 0.25, "r²SCAN": 0.22}, "doubts_on_the_cross_section": "An attractive centre often captures much faster through its hydrogen-like states.", "direct_multiphonon_cross_section_at_300_K_cm²": {"r²SCAN": 2.2e-15}, "in_HSE06": {"coupling_eV_per_u½Å": 0.09, "coupling_taken_at": "O_As–S_As(+1)", "Sommerfeld_factor_at_300_K": 3.2}}, "hole_capture": {"reaction": "O_As–S_As(0) + h⁺ → O_As–S_As(+1)", "centre": "neutral", "energy_released_eV": {"HSE06": 0.02, "DD-r²SCAN": 0.01, "HISS": 0.15, "r²SCAN": -0.17}, "barrier_rests_on_an_extended_curve_in": "HSE06, DD-r²SCAN and r²SCAN", "barrier_on_the_curves_eV": {"HSE06": 0.11, "DD-r²SCAN": 0.11, "HISS": 0.08, "r²SCAN": 0.21}, "Marcus's_barrier_eV": {"HSE06": 0.12, "DD-r²SCAN": 0.11, "HISS": 0.08, "r²SCAN": 0.21}, "absorbed_light_that_frees_the_carrier_eV": {"HSE06": 0.62, "DD-r²SCAN": 0.59, "HISS": 0.86, "r²SCAN": 0.32}, "direct_multiphonon_cross_section_at_300_K_cm²": {"HSE06": 2.1e-16, "DD-r²SCAN": 2.6e-16, "HISS": 1.3e-15, "r²SCAN": 1.9e-18}, "its_range_among_the_hybrids_in_decades": 0.8, "in_HSE06": {"coupling_eV_per_u½Å": 0.017, "coupling_taken_at": "O_As–S_As(+1)", "Sommerfeld_factor_at_300_K": 1.0, "coefficient_at_300_K_cm³_per_s": 3.2e-09, "cross_section_cm²": {"150 K": 6.9e-18, "450 K": 5.9e-16}, "its_activation_energy_near_300_K_eV": 0.09}}, "agreement_between_methods": {"the_level_lies": {"in the gap's lower half": "HSE06, DD-r²SCAN and HISS", "outside the gap": "r²SCAN"}, "the_electron's_capture_is": {"inverted": "HSE06, DD-r²SCAN, HISS and r²SCAN"}, "the_hole's_capture_is": {"not inverted": "HSE06, DD-r²SCAN, HISS and r²SCAN"}, "range_of_λ_among_the_hybrids_as_percent_of_its_mean": 22}, "atoms_in_HSE06": {"orbital_that_takes_the_carrier": "By Löwdin's projections at x = 0.5 and one k-point, which can make like atoms differ, it has 19% on Ga7 (mostly p), 18% on Ga1 (mostly p), 6% on O1 (mostly p), 6% on As4 (mostly p) and 6% on As3 (mostly p), and 15% on the half of the atoms that is furthest from the defect.", "bonds_and_near_distances_that_change_most_Å_from_+1_to_0": ["Ga7–Ga1 2.978 → 2.519", "Ga1–As2 2.527 → 2.611", "Ga1–As1 2.527 → 2.610", "Ga7–As5 2.473 → 2.527", "Ga2–O1 1.991 → 1.942", "Ga3–O1 1.991 → 1.942"], "columns": "atom | place at x = 0, in Å from the defect's middle | move to x = 1, in Å | moments at x = 0 and 1, in μB | Bader charges likewise", "nearest_atoms": ["Ga1 | -0.63 0.63 0.82 | -0.22 0.22 -0.05 | 0.20 0.00 | 0.95 0.82", "O1 | -1.05 1.05 -1.04 | 0.07 -0.07 -0.17 | 0.08 0.00 | -1.31 -1.33", "S1 | 1.57 -1.57 -0.62 | 0.02 -0.02 -0.02 | 0.00 0.00 | -0.97 -0.96", "Ga2 | -2.47 0.00 -1.96 | 0.03 -0.01 -0.05 | 0.01 0.00 | 1.07 1.10", "Ga3 | 0.00 2.47 -1.96 | 0.01 -0.03 -0.05 | 0.01 0.00 | 1.07 1.10", "As1 | 1.40 1.34 2.15 | -0.05 -0.03 -0.04 | 0.05 0.00 | -0.79 -0.81", "As2 | -1.34 -1.40 2.15 | 0.03 0.05 -0.04 | 0.05 0.00 | -0.79 -0.81", "Ga4 | 0.20 -2.96 -1.99 | 0.01 -0.01 0.00 | 0.00 0.00 | 0.93 0.94", "Ga5 | 2.96 -0.20 -1.99 | 0.01 -0.01 0.00 | 0.00 0.00 | 0.93 0.94", "Ga6 | 2.95 -2.95 0.76 | 0.00 0.00 -0.01 | 0.00 0.00 | 0.93 0.93", "Ga7 | -2.73 2.73 1.08 | 0.11 -0.11 0.02 | 0.20 0.00 | 0.64 0.60", "As3 | -4.20 1.28 2.34 | -0.03 0.04 0.04 | 0.06 0.00 | -0.80 -0.82", "As4 | -1.28 4.20 2.34 | -0.04 0.03 0.04 | 0.06 0.00 | -0.80 -0.82", "As5 | -4.07 4.07 -0.52 | 0.05 -0.05 0.05 | 0.01 0.00 | -0.81 -0.81"]}, "curves_in_HSE06": {"columns": "x | Q in u½Å | the cell's energy in eV above its own minimum, of O_As–S_As(+1) | of O_As–S_As(0). Brackets mark a point that the curve leaves out, as one charge's electrons are changing their state there or before it, and a dash one that wasn't obtained.", "points": ["-3.50 | -13.38 | 2.411 | –", "-2.53 | -9.68 | 1.149 | –", "-1.56 | -5.99 | 0.484 | (1.861)", "-0.66 | -2.52 | 0.115 | (1.189)", "0.00 | 0.00 | 0.000 | 0.586", "0.25 | 0.96 | 0.020 | 0.368", "0.50 | 1.91 | 0.081 | 0.182", "0.75 | 2.87 | (0.164) | 0.050", "1.00 | 3.83 | (0.177) | 0.000", "1.43 | 5.47 | (0.381) | 0.195", "1.73 | 6.62 | (0.829) | 0.644", "2.03 | 7.75 | (1.633) | 1.450", "2.30 | 8.80 | (2.842) | 2.661"]}, "host_crystal": {"primitive_cell_Å": ["2.8340 -2.8341 0.0000", "-2.8340 0.0000 -2.8340", "2.8340 2.8341 0.0000"], "supercell_matrix": [[3, 6, 3], [3, 0, 3], [3, 0, -3]], "nearest_image_Å": 17, "means_over_directions_in_r²SCAN": {"optical_permittivity": 11.67, "static_permittivity": 13.6, "mean_longitudinal_optical_phonon_meV": 36}, "masses_of_one_band_and_valley_in_HSE06": {"electron": {"density_of_states": 0.061, "harmonic_mean": 0.061}, "hole": {"density_of_states": 0.58, "harmonic_mean": 0.13}}}, "notes_on_the_results": {"notes_with_values_in_HSE06_unless_they_name_another_method": ["This O_As–S_As(+1) lies 0.12 eV above the lowest that was found at that charge, and so is metastable. The level between the two charges' lowest states is at 0.14 eV from the valence band's edge.", "O_As–S_As(+1) is never the lowest charge (a negative U), by at least 0.31 eV: +2 and 0 are equal at 0.45 eV from the valence band's edge.", "In HSE06 and DD-r²SCAN the range of the electron's barrier includes an extension from a point at which two orbitals seem to mix, which tends to be too high.", "In r²SCAN the level lies outside the gap, so one of the two charges would give up its carrier to a band.", "In this host bonds that should be equal can come out slightly unequal. "]}, "run_times": ["HSE06 relaxation and search for lower electronic states in our DFT code, 4 runs (216 atoms): 51 to 93 s each on one H100.", "HSE06 in our DFT code: both charges' relaxations, the points of both curves, and the searches for lower electronic states (216 atoms): 541 s on one H100.", "HSE06 relaxation of the perfect supercell, and band edges in the primitive cell, in our DFT code (216 atoms): 16 s on one H100.", "HSE06 electron–phonon couplings with the band edges in our DFT code (216 atoms): 375 s on one H100.", "DD-r²SCAN in our DFT code: both charges' relaxations, the points of both curves, and the searches for lower electronic states (216 atoms): 604 s on one H100.", "DD-r²SCAN relaxation of the perfect supercell, and band edges in the primitive cell, in our DFT code (216 atoms): 33 s on one H100.", "HISS in our DFT code: both charges' relaxations, the points of both curves, and the searches for lower electronic states (216 atoms): 581 s on one H100.", "HISS relaxation of the perfect supercell, and band edges in the primitive cell, in our DFT code (216 atoms): 32 s on one H100.", "r²SCAN in our DFT code: both charges' relaxations, the points of both curves, and the searches for lower electronic states (216 atoms): 2,884 s on 32 vCPUs (Intel Xeon 6975P-C).", "r²SCAN relaxation of the perfect supercell, and band edges in the primitive cell, in our DFT code (216 atoms): 182 s on 32 vCPUs (Intel Xeon)."]}